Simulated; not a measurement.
{"formula": "Y2PtGa2", "space_group": "C2/m", "property": "optical response and colour of a metal", "method": {"name": "r²SCAN", "program": "dft", "known_error": "In our tests on 21 metals, its reflectance near 633 nm missed the measured one by 4 percentage points in the median, but by 19 to 28 in copper, TiN and AuAl₂, and in an earlier test by 38 in VN."}, "notes": ["The spectrum is that of independent particles, without local fields or spin–orbit coupling. The free electrons' damping isn't calculated, but taken as 0.1 eV. The transitions between bands are smeared by 0.1 eV, and their lifetimes, which would smooth peaks and dips, are left out.", "A reflectance is a flat surface's at normal incidence, and the colour is that of its mirror reflection in daylight. They and ε are means over polarisations. The film is free-standing and has that mean ε, and the sunlight is AM1.5G. The sphere is far smaller than the wavelength, and a value for a range is a mean over photon energy.", "The lowest plasmon is taken as the first energy at which ε₁ rises through zero with an ε₂ under 2, or under 5 if that zero is sharp. The strongest peak of energy loss can lie far higher. Over 8 eV ε₁ often grazes zero, so the plasmon can be many eV wide, and another zero could have counted. Its energy hasn't been tested against measurement."], "structure": {"cell": {"a": 10.609, "b": 4.311, "c": 10.482, "beta": 116.99}, "sites": [["Y", "4i", 0.0088, 0, 0.329], ["Y", "4i", 0.1878, 0, 0.1169], ["Pt", "4i", 0.2741, 0, 0.662], ["Ga", "4i", 0.3543, 0, 0.4472], ["Ga", "4i", 0.4761, 0, 0.1111]], "relaxed_in": "r²SCAN", "starting_structure": "a calculated one from the Alexandria database"}, "values": {"unscreened_plasma_energy_of_free_electrons_eV": 3.07, "least_unscreened_plasma_energy_over_polarisations_eV": 1.92, "polarisation_of_plasmon_and_onset": "in the direction in which the crystal conducts best", "lowest_plasmon_eV": 13.56, "interband_onset_eV": null, "reflectance_percent": {"450 nm": 41, "550 nm": 45, "633 nm": 55, "650 nm": 56}, "permittivity_at_633_nm": {"ε1": -4.2, "ε2": 15}, "interband_ε2": {"0.5 eV": 57, "0.75 eV": 40, "1 eV": 34, "1.25 eV": 25, "1.5 eV": 21, "2 eV": 14, "3 eV": 9.4, "5 eV": 9.0}, "plasmonic_quality_−ε1/ε2_at_633_nm": 0.28, "colour_CIELAB": {"L*": 74, "a*": 5, "b*": 6, "C*": 8}, "sunlight_absorbed_by_an_opaque_piece_percent": 45, "daylight_through_a_10_nm_film_percent": 36, "width_of_hyperbolic_range_eV": 0.0, "absorption_of_a_small_sphere_in_water_um2_per_um3": {"400 to 700 nm": 21, "700 to 1350 nm": 6.0}, "mean_interband_ε2_from_800_to_2500_nm": 34}, "ground_state": {"method": "r²SCAN", "program": "dft", "energy_above_hull_meV_per_atom": 16, "magnetic_order": "none"}, "notes_on_the_results": {"notes": ["The free electrons' plasma energy is 3.07 eV (4.1 along b, 2.8 along a and 1.9 perpendicular to the ab plane). The plasmon is given for light polarised in the direction in which the crystal conducts best. That polarisation's ε₁ first rises through zero at 2.26 eV, but with an ε₂ of 10 that is too damped to count as a plasmon. The lowest zero that is sharp, or has little loss, is the plasmon at 13.56 eV.", "For light polarised in the direction in which the crystal conducts best, the ε₂ of the transitions between bands is already over 1 at 0.3 eV, the lowest energy that is looked at, so no onset is given. A clear window, in which it stays under 1 just above the plasmon, is looked for only where the plasmon lies under 5 eV.", "At 633 nm, depending on the polarisation, the reflectance runs from 52 to 59%, a contrast of 7 points.", "The absorption of a small sphere of it in water has no strong, clear peak between 0.5 and 5 eV, but rises to 52 μm² per μm³ by 5 eV. The sphere's plasmon needs ε₁ near −3.5 and a small ε₂.", "From 0.3 eV, the lowest energy that is looked at, to 1.66 eV, ε₁ is negative for one polarisation and positive for another, and that is the widest of several such stretches. But to count as hyperbolic it has to be larger in size than ε₂ in both, and no such range is 0.05 eV wide. Within that stretch it comes nearest at 0.44 eV, where ε is −52 + 93i along b and 21 + 56i at 16° from c."]}, "run_times": {"this_property": ["r²SCAN single point with independent-particle optics (10 atoms, 300 k-points, 159 bands, k·p interpolation between the k-points): 57 s on 16 vCPUs (AMD EPYC)."]}}